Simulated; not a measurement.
{"formula": "NiRh3Ge", "space_group": "Cmcm", "property": "Bader charges", "method": {"name": "r²SCAN, with Bader's analysis of the density", "program": "our DFT code", "known_error": "In our tests on over 100 crystals, our DFT code's and VASP's mean charges of an element differed by 0.01 e in the median, and by about 0.3 e at most, in perchlorates, where our DFT code's match a calculation with all the electrons."}, "notes": ["Sites are numbered by element in the order of the structure's list, and are given only where an element's atoms differ by 0.05 e or more.", "A Bader charge is not an oxidation state: in a salt it's usually smaller, and in an alloy it also counts how the atoms share the space.", "Our own script averages the atoms' charges, and gives any maximum of the density on a bond between two like atoms of a non-metal or metalloid to those atoms.", "Electrons between the atoms, as in an electride, count as an atom's unless the density has a maximum there.", "The remaining notes are on the crystal's structure and ground state.", "r²SCAN can give a metal moments that are too large, or that the real one lacks, and can choose the wrong order."], "structure": {"cell": {"a": 3.959, "b": 16.847, "c": 3.939}, "sites": [["Ni", "4c", 0, 0.1509, 0.25], ["Rh", "4c", 0, 0.5578, 0.25], ["Rh", "4c", 0, 0.7492, 0.25], ["Rh", "4c", 0, 0.9438, 0.25], ["Ge", "4c", 0, 0.3477, 0.25]], "relaxed_in": "r²SCAN", "starting_structure": "a calculated one from the Alexandria database"}, "values": {"mean_charges_e": {"Ni": 0.27, "Rh": -0.25, "Ge": 0.48}, "charges_of_unlike_sites_e": {"Rh1": -0.2, "Rh2": -0.36, "Rh3": -0.19}, "mean_basin_volumes_Å3": {"Ni": 10.0, "Rh": 14.7, "Ge": 11.7}}, "ground_state": {"method": "r²SCAN", "program": "our DFT code", "energy_above_hull_meV_per_atom": 43, "magnetic_order": "antiferromagnetic"}, "run_times": {"this_property": ["Our DFT code, r²SCAN single point with Bader charges (20 atoms, 360 k-points, spin-polarised): 3.4 min on 16 vCPUs (Intel Xeon)."]}}